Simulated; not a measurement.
{"formula": "HfTiAg4", "space_group": "P4/mmm", "property": "optical response and colour of a metal", "method": {"name": "r²SCAN", "program": "dft", "known_error": "In our tests on 21 metals, its reflectance near 633 nm missed the measured one by 4 percentage points in the median, but by 19 to 28 in copper, TiN and AuAl₂, and in an earlier test by 38 in VN."}, "notes": ["The spectrum is that of independent particles, without local fields or spin–orbit coupling. The free electrons' damping isn't calculated, but taken as 0.1 eV. The transitions between bands are smeared by 0.1 eV, and their lifetimes, which would smooth peaks and dips, are left out.", "A reflectance is a flat surface's at normal incidence, and the colour is that of its mirror reflection in daylight. They and ε are means over polarisations. The film is free-standing and has that mean ε, and the sunlight is AM1.5G. The sphere is far smaller than the wavelength, and a value for a range is a mean over photon energy.", "r²SCAN puts the filled d bands of Ag too high, so any transitions from them begin too low, in a true metal by some tenths of an eV. These are the figures of the magnetic order that is given, and can change much with that order. The plasma energy and colour can be far off if the moments are false.", "The lowest plasmon is taken as the first energy at which ε₁ rises through zero with an ε₂ under 2, or under 5 if that zero is sharp. The strongest peak of energy loss can lie far higher. Over 8 eV ε₁ often grazes zero, so the plasmon can be many eV wide, and another zero could have counted. Its energy hasn't been tested against measurement.", "The remaining notes are on the crystal's structure and ground state.", "r²SCAN can give a metal moments that are too large, or that the real one lacks, and can choose the wrong order."], "structure": {"cell": {"a": 3.459, "c": 8.892}, "sites": [["Hf", "1a", 0, 0, 0], ["Ti", "1d", 0.5, 0.5, 0.5], ["Ag", "2g", 0, 0, 0.3366], ["Ag", "2h", 0.5, 0.5, 0.1757]], "relaxed_in": "r²SCAN", "starting_structure": "a calculated one from the Open Quantum Materials Database"}, "values": {"unscreened_plasma_energy_of_free_electrons_eV": 2.86, "least_unscreened_plasma_energy_over_polarisations_eV": 2.22, "polarisation_of_plasmon_and_onset": "across c", "lowest_plasmon_eV": 10.68, "interband_onset_eV": null, "reflectance_percent": {"450 nm": 45, "550 nm": 54, "633 nm": 52, "650 nm": 52}, "permittivity_at_633_nm": {"ε1": 0.22, "ε2": 20}, "interband_ε2": {"0.5 eV": 21, "0.75 eV": 30, "1 eV": 34, "1.25 eV": 33, "1.5 eV": 28, "2 eV": 19, "3 eV": 11, "5 eV": 9.2}, "colour_CIELAB": {"L*": 78, "a*": -4, "b*": 8, "C*": 9}, "sunlight_absorbed_by_an_opaque_piece_percent": 47, "daylight_through_a_10_nm_film_percent": 26, "width_of_hyperbolic_range_eV": 0.0, "absorption_of_a_small_sphere_in_water_um2_per_um3": {"400 to 700 nm": 18, "700 to 1350 nm": 4.8}, "mean_interband_ε2_from_800_to_2500_nm": 30}, "ground_state": {"method": "r²SCAN", "program": "dft", "energy_above_hull_meV_per_atom": 90, "magnetic_order": "ferromagnetic"}, "notes_on_the_results": {"notes": ["The free electrons' plasma energy is 2.86 eV (3.1 across c and 2.2 along c). The plasmon is given for light polarised across c, where the crystal conducts best. That polarisation's ε₁ first rises through zero at 0.53 eV, but with an ε₂ of 23 that is too damped to count as a plasmon. The lowest zero that is sharp, or has little loss, is the plasmon at 10.68 eV.", "Up to 8 eV, the mean ε₂ of the transitions between bands has a local peak of 34 at 1.1 eV. For light polarised across c, the ε₂ of the transitions between bands is already over 1 at 0.3 eV, the lowest energy that is looked at, so no onset is given. A clear window, in which it stays under 1 just above the plasmon, is looked for only where the plasmon lies under 5 eV.", "At 633 nm, by axis, ε is 4.3 + 16i across c and −7.9 + 29i along c. Depending on the polarisation, it reflects 46% across c and 65% along c, a contrast of 19 points.", "The absorption of a small sphere of it in water has no strong, clear peak between 0.5 and 5 eV, but rises to 53 μm² per μm³ by 5 eV. The sphere's plasmon needs ε₁ near −3.5 and a small ε₂.", "From 1.69 eV to 3.10 eV, ε₁ is negative for one polarisation and positive for another, and that is the widest of several such stretches. But to count as hyperbolic it has to be larger in size than ε₂ in both, and no such range is 0.05 eV wide. Within that stretch it comes nearest at 2.04 eV, where ε is 4.6 + 16i across c and −9.2 + 25i along c."]}, "run_times": {"this_property": ["r²SCAN single point with independent-particle optics (6 atoms, 784 k-points, 196-point k-mesh for the optics, 101 bands, k·p interpolation between the k-points, spin-polarised): 2.0 min on 4 vCPUs (Intel Xeon)."]}}